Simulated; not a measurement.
{"formula": "Sr4OCl6", "space_group": "P6_3mc", "property": "infrared spectrum", "method": {"name": "r²SCAN+rVV10, from the harmonic vibrations at Γ and the Born charges, with the response to a field in r²SCAN", "program": "dft", "known_error": "In our tests of r²SCAN on 200 measured infrared and Raman lines of 41 crystals, half of the frequencies were within 1.6% and nine in ten within 7%, soft ones worst, but no intensity was compared with a measurement."}, "notes": ["By symmetry, the optical modes are 11E2, seen in Raman spectra alone; 7A1 + 10E1, seen in both Raman and infrared spectra; and 3A2 + 8B1 + 3B2, seen in neither.", "Only a few kinds of bond are examined in naming a mode's motion, so it may also stretch others.", "The lines are at their harmonic, transverse frequencies. Stability away from Γ wasn't calculated. Intensities are areas, averaged over directions and for a mole of the formula as it's written. A relative one has the largest as 100, and is null where symmetry forbids the line. Brackets give the direction of the field that is absorbed. Only the main shares of the kinetic energy are given.", "The remaining notes are on the crystal's structure and ground state.", "The gap of a halide in r²SCAN+rVV10 is typically 25 to 35% too narrow, by our tests."], "values": {"infrared_active_lines": 17, "strongest_line_cm-1": 390, "its_intensity_km_per_mol": 732, "total_intensity_km_per_mol": 2583, "highest_polar_longitudinal_frequency_cm-1": 425, "lines": [{"frequency_cm-1": 58, "symmetry": "E2", "relative_intensity": null, "raman_active": true, "kinetic_energy": "Sr 77%, Cl 23%"}, {"frequency_cm-1": 72, "symmetry": "A2", "relative_intensity": null, "raman_active": false, "kinetic_energy": "Sr 89%"}, {"frequency_cm-1": 78, "symmetry": "B1", "relative_intensity": null, "raman_active": false, "kinetic_energy": "Sr 74%, Cl 22%"}, {"frequency_cm-1": 78, "symmetry": "E1 (⊥ c)", "relative_intensity": 0, "raman_active": true, "kinetic_energy": "Sr 80%, Cl 20%"}, {"frequency_cm-1": 80, "symmetry": "B2", "relative_intensity": null, "raman_active": false, "kinetic_energy": "Sr 89%"}, {"frequency_cm-1": 81, "symmetry": "E2", "relative_intensity": null, "raman_active": true, "kinetic_energy": "Sr 80%, Cl 16%"}, {"frequency_cm-1": 86, "symmetry": "E2", "relative_intensity": null, "raman_active": true, "kinetic_energy": "Sr 52%, Cl 48%"}, {"frequency_cm-1": 96, "symmetry": "E1 (⊥ c)", "relative_intensity": 10, "raman_active": true, "kinetic_energy": "Cl 90%"}, {"frequency_cm-1": 102, "symmetry": "E2", "relative_intensity": null, "raman_active": true, "kinetic_energy": "Cl 76%, Sr 24%"}, {"frequency_cm-1": 105, "symmetry": "E1 (⊥ c)", "relative_intensity": 2, "raman_active": true, "kinetic_energy": "Sr 85%"}, {"frequency_cm-1": 111, "symmetry": "B1", "relative_intensity": null, "raman_active": false, "kinetic_energy": "Cl 87%"}, {"frequency_cm-1": 117, "symmetry": "B2", "relative_intensity": null, "raman_active": false, "kinetic_energy": "Cl 98%"}, {"frequency_cm-1": 119, "symmetry": "A1 (∥ c)", "relative_intensity": 15, "raman_active": true, "kinetic_energy": "Cl 85%"}, {"frequency_cm-1": 122, "symmetry": "E2", "relative_intensity": null, "raman_active": true, "kinetic_energy": "Cl 52%, Sr 46%"}, {"frequency_cm-1": 129, "symmetry": "E1 (⊥ c)", "relative_intensity": 17, "raman_active": true, "kinetic_energy": "Sr 87%"}, {"frequency_cm-1": 138, "symmetry": "A2", "relative_intensity": null, "raman_active": false, "kinetic_energy": "Cl 100%"}, {"frequency_cm-1": 138, "symmetry": "E2", "relative_intensity": null, "raman_active": true, "kinetic_energy": "Cl 97%"}, {"frequency_cm-1": 140, "symmetry": "A1 (∥ c)", "relative_intensity": 0, "raman_active": true, "kinetic_energy": "Sr 56%, Cl 42%"}, {"frequency_cm-1": 146, "symmetry": "B1", "relative_intensity": null, "raman_active": false, "kinetic_energy": "Sr 49%, Cl 49%"}, {"frequency_cm-1": 148, "symmetry": "E1 (⊥ c)", "relative_intensity": 49, "raman_active": true, "kinetic_energy": "Cl 71%, Sr 29%"}, {"frequency_cm-1": 155, "symmetry": "A1 (∥ c)", "relative_intensity": 7, "raman_active": true, "kinetic_energy": "Cl 68%, Sr 32%"}, {"frequency_cm-1": 157, "symmetry": "E2", "relative_intensity": null, "raman_active": true, "kinetic_energy": "Cl 69%, Sr 31%"}, {"frequency_cm-1": 159, "symmetry": "A1 (∥ c)", "relative_intensity": 40, "raman_active": true, "kinetic_energy": "Cl 75%, Sr 25%"}, {"frequency_cm-1": 159, "symmetry": "E1 (⊥ c)", "relative_intensity": 17, "raman_active": true, "kinetic_energy": "Cl 80%, Sr 18%"}, {"frequency_cm-1": 162, "symmetry": "E1 (⊥ c)", "relative_intensity": 18, "raman_active": true, "kinetic_energy": "Cl 83%, Sr 17%"}, {"frequency_cm-1": 163, "symmetry": "B1", "relative_intensity": null, "raman_active": false, "kinetic_energy": "Cl 56%, Sr 44%"}, {"frequency_cm-1": 168, "symmetry": "E2", "relative_intensity": null, "raman_active": true, "kinetic_energy": "Sr 53%, Cl 47%"}, {"frequency_cm-1": 177, "symmetry": "B1", "relative_intensity": null, "raman_active": false, "kinetic_energy": "Cl 53%, Sr 47%"}, {"frequency_cm-1": 180, "symmetry": "E1 (⊥ c)", "relative_intensity": 3, "raman_active": true, "kinetic_energy": "Cl 98%"}, {"frequency_cm-1": 182, "symmetry": "A1 (∥ c)", "relative_intensity": 4, "raman_active": true, "kinetic_energy": "Cl 87%"}, {"frequency_cm-1": 186, "symmetry": "E2", "relative_intensity": null, "raman_active": true, "kinetic_energy": "Cl 87%"}, {"frequency_cm-1": 193, "symmetry": "B1", "relative_intensity": null, "raman_active": false, "kinetic_energy": "Cl 91%"}, {"frequency_cm-1": 204, "symmetry": "A1 (∥ c)", "relative_intensity": 1, "raman_active": true, "kinetic_energy": "Sr 95%"}, {"frequency_cm-1": 205, "symmetry": "A2", "relative_intensity": null, "raman_active": false, "kinetic_energy": "Cl 89%"}, {"frequency_cm-1": 213, "symmetry": "E2", "relative_intensity": null, "raman_active": true, "kinetic_energy": "Cl 83%, Sr 17%"}, {"frequency_cm-1": 216, "symmetry": "B2", "relative_intensity": null, "raman_active": false, "kinetic_energy": "Cl 92%"}, {"frequency_cm-1": 219, "symmetry": "E1 (⊥ c)", "relative_intensity": 15, "raman_active": true, "kinetic_energy": "Cl 93%"}, {"frequency_cm-1": 225, "symmetry": "B1", "relative_intensity": null, "raman_active": false, "kinetic_energy": "Sr 59%, Cl 41%"}, {"frequency_cm-1": 381, "symmetry": "A1 (∥ c)", "relative_intensity": 55, "raman_active": true, "kinetic_energy": "O 93%", "motion": "stretches Sr–O"}, {"frequency_cm-1": 384, "symmetry": "B1", "relative_intensity": null, "raman_active": false, "kinetic_energy": "O 93%", "motion": "stretches Sr–O"}, {"frequency_cm-1": 390, "symmetry": "E1 (⊥ c)", "relative_intensity": 100, "raman_active": true, "kinetic_energy": "O 92%", "motion": "stretches Sr–O"}, {"frequency_cm-1": 393, "symmetry": "E2", "relative_intensity": null, "raman_active": true, "kinetic_energy": "O 93%", "motion": "stretches Sr–O"}]}, "structure": {"cell": {"a": 9.436, "c": 7.162}, "sites": [["Sr", "2b", "1/3", "2/3", 0], ["Sr", "6c", 0.1964, 0.8036, 0.4313], ["O", "2b", "1/3", "2/3", 0.3271], ["Cl", "6c", 0.1401, 0.8599, 0.0387], ["Cl", "6c", 0.4672, 0.5328, 0.7196]], "relaxed_in": "r²SCAN+rVV10", "starting_structure": "a measured one from the Crystallography Open Database"}, "ground_state": {"method": "r²SCAN+rVV10", "program": "dft", "energy_above_hull_meV_per_atom": 0, "magnetic_order": "none"}, "notes_on_the_results": {"notes": ["The Born charges, as means over directions and each element's atoms, are 2.44 for Sr, −2.36 for O and −1.23 for Cl. A line's dipole needn't follow from the mean Born charges, since their principal values run from −1.49 to −0.94 for Cl."]}, "run_times": {"this_property": ["r²SCAN+rVV10 finite-difference Γ-point phonons with their ground state (22 atoms, 36 k-points): 2.8 min on 16 vCPUs (AMD EPYC).", "r²SCAN DFPT permittivity and Born charges with their ground state (22 atoms, 36 k-points, further k-points of its own for the field's response): 23 s on 16 vCPUs (AMD EPYC).", "Together these used 51 vCPU-minutes."]}}